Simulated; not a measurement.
{"formula": "Zr2Zn3", "space_group": "P4/mbm", "property": "relaxed structure and formation energy", "method": {"name": "r²SCAN", "program": "dft", "known_error": "On alloys and other crystals with few anions or none in our tests, it missed measured formation enthalpies by 0.05 eV per atom and volumes by 1.5% on average. Its competing phases and elements may have used any of our builds. Put on one zero, their energies agreed within 0.13 meV per atom in nine of ten, but about one magnetic run in fifty ended in another state."}, "notes": ["A learned potential took the relaxation's first steps, and DFT finished it. No distortion of lower symmetry was looked for, except any that an order of spins or orbitals brings, so the crystal may be unstable against one.", "The hull is built from a list of measured and predicted phases of these elements, in the same method. Most of those were relaxed by a learned potential and then loosely by DFT, which in a few left the potential's cell as it was.", "In our tests the cohesive energies of 22 transition metals missed by 0.4 eV per atom on average, and a compound carries its elements' errors in proportion.", "The states at the Fermi level are averaged over about 0.1 eV.", "A label such as Zn1 counts that element's sites, in the structure's order.", "The formation energy is relative to ω-Zr (lower in r²SCAN than its usual form) and hcp Zn.", "Our list of phases has no other structure of this formula, so none was compared."], "values": {"formation_energy_eV_per_atom": -0.325, "energy_above_hull_meV_per_atom": 29, "cohesive_energy_eV_per_atom": 3.48, "band_gap_eV": 0.0, "states_at_fermi_level_per_eV_per_atom": 0.28, "unenhanced_sommerfeld_coefficient_mJ_per_K2_per_mol_of_atoms": 0.66, "density_g_per_cm3": 7.07, "volume_Å3_per_atom": 17.77, "magnetic_order": "none", "dimensions_of_bonding": 3, "is_polar": false, "nearest_neighbours_Å": {"Zn–Zn": 2.46, "Zr–Zn": 2.76}, "neighbours": {"Zr": "10 Zn (2 at 2.76, 4 at 2.89 and 4 at 3.20 Å) and 5 Zr (1 at 3.15 and 4 at 3.42 Å)", "Zn1": "4 Zn at 2.54 Å and 8 Zr at 3.20 Å [cuboctahedron]", "Zn2": "3 Zn (1 at 2.46 and 2 at 2.54 Å) and 6 Zr (2 at 2.76 and 4 at 2.89 Å)"}, "lowest_mixture_of_other_formulas": [{"formula": "ZrZn2", "space_group": "Fd-3m", "share_of_atoms": 0.6, "formation_energy_eV_per_atom": -0.374, "structure_is_from": "the Materials Project"}, {"formula": "ZrZn", "space_group": "Pm-3m", "share_of_atoms": 0.4, "formation_energy_eV_per_atom": -0.322, "structure_is_from": "the Materials Project"}], "energy_above_that_mixture_meV_per_atom": 29}, "structure": {"cell": {"a": 6.519, "c": 4.181}, "sites": [["Zr", "4g", 0.1708, 0.6708, 0], ["Zn", "2b", 0, 0, 0.5], ["Zn", "4h", 0.3665, 0.8665, 0.5]], "relaxed_in": "r²SCAN", "before_relaxation": {"source": "a calculated one from the Alexandria database", "space_group": "P4/mbm", "cell": {"a": 6.563, "c": 4.22}, "sites": [["Zr", "4g", 0.1703, 0.6703, 0], ["Zn", "2b", 0, 0, 0.5], ["Zn", "4h", 0.3662, 0.8662, 0.5]]}}, "notes_on_the_results": {"notes": ["The relaxed crystal is itself among the listed phases, one from Alexandria.", "No lower state came from starting with parallel spins.", "It has no gap, as the valence and conduction bands overlap, by at least 0.32 eV."]}, "run_times": {"relaxation_and_ground_state": ["The learned potential PET-MAD, first guess at the structure, which DFT may not use (10 atoms): 17 s on 4 vCPUs (AMD EPYC).", "r²SCAN single point, 5 runs (10 atoms): from 7 s (180 k-points, light settings) to 15 s (504 k-points) on 4 vCPUs (AMD EPYC), summing to 54 s.", "r²SCAN relaxation (10 atoms, 192 k-points, 6 steps): 17 s on 4 vCPUs (AMD EPYC).", "r²SCAN single point with band energies, 2 runs (10 atoms, 250 k-points): 10 s (bands at 138 k-points) and 16 s (bands at 399 k-points) on 16 vCPUs (AMD EPYC).", "r²SCAN single point with band energies, 2 runs (10 atoms, 250 k-points): 13 s (bands at 32 k-points) and 13 s (bands at 26 k-points) on 4 vCPUs (AMD EPYC).", "Together these used 15 vCPU-minutes."]}}